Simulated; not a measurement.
{"formula": "Zr2Cr3Ir", "space_group": "Cmcm", "property": "relaxed structure and formation energy", "method": {"name": "r²SCAN", "program": "dft", "known_error": "On magnetic metals in our tests, it missed measured formation enthalpies by 0.08 eV per atom and volumes by 2% on average. Its competing phases and elements may have used any of our builds. Put on one zero, their energies agreed within 0.13 meV per atom in nine of ten, but about one magnetic run in fifty ended in another state."}, "notes": ["A learned potential took the relaxation's first steps, and DFT finished it. No distortion of lower symmetry was looked for, except any that an order of spins or orbitals brings, so the crystal may be unstable against one.", "The values with spin–orbit coupling rest on a further run, with no atom moved and the spins started along c. All the others leave it out.", "The hull is built from a list of measured and predicted phases of these elements, in the same method. Most of those were relaxed by a learned potential and then loosely by DFT, which in a few left the potential's cell as it was.", "In our tests the cohesive energies of 22 transition metals missed by 0.4 eV per atom on average, and a compound carries its elements' errors in proportion.", "The states at the Fermi level are averaged over about 0.1 eV.", "A label such as Cr1 counts that element's sites, in the structure's order.", "The formation energy is relative to ω-Zr (lower in r²SCAN than its usual form), antiferromagnetic bcc Cr and fcc Ir.", "Our list of phases has no other structure of this formula, so none was compared.", "r²SCAN puts the magnetic metals Cr, Fe and Co too low in energy beside many of their compounds, so one that has been made can seem unstable, most of all where that element is among its competing phases. In our tests, the formation energies of CoSb, Co₂P, Zr₂Co, HfCo₂, FeGe, FeSi and Cr₃Si lay about 0.1 to 0.2 eV per atom above measured ones, but those of Pt's alloys with Cr or Fe (CrPt₃, FePt, FePt₃ and Fe₃Pt) lay about as far below.", "r²SCAN can give a metal moments that are too large, or that the real one lacks, and can choose the wrong order."], "caution": "Some of these results are doubtful; see the notes after them.", "structure": {"cell": {"a": 5.286, "b": 8.56, "c": 8.661}, "sites": [["Zr", "8f", 0, 0.3348, 0.0641], ["Cr", "4c", 0, 0.8264, 0.25], ["Cr", "8g", 0.248, 0.5859, 0.25], ["Ir", "4a", 0, 0, 0]], "relaxed_in": "r²SCAN", "before_relaxation": {"source": "a calculated one, made by putting other elements into a structure from the Materials Project or the Crystallography Open Database and relaxing it with the learned potential PET-OMat", "space_group": "P6_3/mmc", "cell": {"a": 4.959, "c": 8.721}, "sites": [["Zr", "4f", "1/3", "2/3", 0.0651], ["Cr", "6h", 0.825, 0.65, 0.25], ["Ir", "2a", 0, 0, 0]]}}, "values": {"formation_energy_eV_per_atom": -0.268, "energy_above_hull_meV_per_atom": 115, "cohesive_energy_eV_per_atom": 5.1, "band_gap_eV": 0.0, "states_at_fermi_level_per_eV_per_atom": 0.76, "unenhanced_sommerfeld_coefficient_mJ_per_K2_per_mol_of_atoms": 1.79, "density_g_per_cm3": 8.99, "volume_Å3_per_atom": 16.33, "magnetic_order": "ferrimagnetic", "kind_of_order_is_decided_in_this_method": true, "net_moment_μB_per_formula_unit": 1.9, "formation_energy_with_spin_orbit_eV_per_atom": -0.273, "band_gap_with_spin_orbit_eV": 0.0, "states_at_fermi_level_with_spin_orbit_per_eV_per_atom": 0.74, "dimensions_of_bonding": 3, "is_polar": false, "nearest_neighbours_Å": {"Cr–Cr": 2.44, "Cr–Ir": 2.63, "Zr–Ir": 2.92}, "neighbours": {"Zr": "3 Ir (1 at 2.92 and 2 at 3.05 Å), 9 Cr at 2.98 to 3.10 Å and 4 Zr (1 at 3.04, 2 at 3.21 and 1 at 3.22 Å)", "Cr1": "4 Cr (2 at 2.44 and 2 at 2.59 Å), 2 Ir at 2.63 Å and 6 Zr (2 at 3.05 and 4 at 3.10 Å) [icosahedron]", "Cr2": "4 Cr at 2.44 to 2.66 Å, 2 Ir at 2.65 Å and 6 Zr (2 at 2.98, 2 at 2.99 and 2 at 3.10 Å) [icosahedron]", "Ir": "6 Cr (2 at 2.63 and 4 at 2.65 Å) and 6 Zr (2 at 2.92 and 4 at 3.05 Å) [icosahedron]"}, "lowest_mixture_of_other_formulas": [{"formula": "Zr2Ir", "space_group": "Pnma", "share_of_atoms": 0.5, "formation_energy_eV_per_atom": -0.765, "structure_is_from": "Alexandria"}, {"formula": "Cr", "share_of_atoms": 0.5}], "energy_above_that_mixture_meV_per_atom": 115}, "notes_on_the_results": {"notes": ["The crystal's relaxation began in space group P6_3/mmc with 12 atoms in the primitive cell, and didn't keep that symmetry.", "A non-collinear magnetic order, of which none was calculated, is likely to be lower."]}, "run_times": {"relaxation_and_ground_state": ["r²SCAN single point, 8 runs (12 atoms): from 10 s (320 k-points, light settings) to 37 s (320 k-points, spin-polarised, light settings) on 4 vCPUs, summing to 3.1 min.", "r²SCAN single point, 29 runs (spin-polarised): from 12 s (12 atoms, 320 k-points, light settings) to 63 s (24 atoms, 160 k-points, light settings) on 16 vCPUs (AMD EPYC), summing to 13 min.", "r²SCAN relaxation, 9 runs (spin-polarised): from 13 s (12 atoms, 320 k-points, 6 steps) to 1.7 min (24 atoms, 108 k-points, 9 steps) on 16 vCPUs (AMD EPYC), summing to 4.9 min.", "r²SCAN single point, 3 runs (12 atoms, 320 k-points, spin-polarised, light settings): 34 s to 6.0 min each on 4 vCPUs (AMD EPYC), summing to 10 min.", "r²SCAN single point (12 atoms, 320 k-points, spin-polarised, light settings): 43 s on 16 vCPUs (AMD EPYC).", "r²SCAN single point with band energies (12 atoms, 500 k-points, bands at 208 k-points, spin-polarised): 32 s on 16 vCPUs (AMD EPYC).", "r²SCAN single point with density of states (12 atoms, 108 k-points, 864-point k-mesh for the density of states, spin-polarised): 12 s on 16 vCPUs (AMD EPYC).", "r²SCAN+SOC single point with density of states (12 atoms, 108 k-points, 864-point k-mesh for the density of states): 51 s on 16 vCPUs (AMD EPYC).", "Together these used 6.2 vCPU-hours."]}}